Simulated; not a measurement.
{"formula": "Cs3Y2I9", "space_group": "P6_3/mmc", "property": "dielectric response", "method": {"name": "r²SCAN perturbation theory for the field, and r²SCAN+rVV10 finite displacements for the vibrations, at 0 K", "program": "dft", "known_error": "In our tests against measurements, in r²SCAN, electronic permittivities of main-group and closed-shell compounds were typically 4% too high (65 crystals), and static ones under 20 were 4% off (85, mostly measured at room temperature)."}, "notes": ["The indices and the reflectance, at normal incidence, hold well below the gap and above the vibrations, and the polarisability is by Clausius and Mossotti's relation. A single permittivity is a mean over directions, and the single index and the reflectance follow from the mean electronic permittivity. The principal indices are listed lowest first, and the birefringence is their spread.", "Tensors have x along a and y in the plane of a and b, and a Born tensor is that of the atom at its site's listed position, with a row for each direction of the field. An element's sites are numbered in the structure's order.", "The listed frequencies are harmonic, at Γ and transverse, with each degenerate set given once, and a negative one is imaginary. Stability away from Γ wasn't calculated.", "The values leave out spin–orbit coupling.", "The remaining notes are on the crystal's structure and ground state.", "The gap of a halide in r²SCAN+rVV10 is typically 25 to 35% too narrow, by our tests.", "With spin–orbit coupling a gap in r²SCAN+rVV10 is usually too narrow, so it needn't be nearer the real one than the gap without."], "caution": "Some of these results are doubtful; see the notes after them.", "values": {"static_permittivity": 7.77, "electronic_permittivity": 3.58, "ionic_permittivity": 4.19, "refractive_index": 1.89, "principal_refractive_indices": [1.89, 1.89, 1.897], "birefringence": 0.007, "reflectance_below_the_gap": 0.095, "electronic_polarisability_Å3_per_formula_unit": 70.4, "static_permittivity_tensor": [[7.54, 0, 0], [0, 7.54, 0], [0, 0, 8.23]], "electronic_permittivity_tensor": [[3.57, 0, 0], [0, 3.57, 0], [0, 0, 3.6]], "born_charges_e": [{"site": "Cs1", "mean": 1.34, "tensor": [[1.4, 0, 0], [0, 1.4, 0], [0, 0, 1.23]]}, {"site": "Cs2", "mean": 1.38, "tensor": [[1.37, 0, 0], [0, 1.37, 0], [0, 0, 1.41]]}, {"site": "Y", "mean": 3.17, "tensor": [[3.02, 0, 0], [0, 3.02, 0], [0, 0, 3.46]]}, {"site": "I1", "mean": -1.19, "tensor": [[-0.7, 0, 0], [0, -1.5, 0], [0, 0, -1.39]]}, {"site": "I2", "mean": -1.14, "tensor": [[-0.8, 0, 0], [0, -1.5, -0.39], [0, -0.41, -1.13]]}], "infrared_active_frequencies_cm-1": [29, 31, 38, 39, 40, 57, 68, 70, 99, 113, 172, 187], "permittivity_that_each_adds": [0.14, 0.27, 1.9, 0.8, 0.02, 0.02, 0.12, 0.11, 0.04, 0.09, 0.26, 0.4], "other_optical_frequencies_cm-1": [-4, 9, 11, 15, 18, 21, 25, 26, 31, 32, 33, 35, 35, 36, 36, 38, 40, 40, 40, 49, 50, 58, 60, 61, 63, 65, 68, 70, 81, 82, 85, 86, 97, 118, 122, 123, 171, 174, 183, 192, 200, 201], "highest_polar_longitudinal_frequency_cm-1": 203}, "structure": {"cell": {"a": 8.358, "c": 21.084}, "sites": [["Cs", "2b", 0, 0, 0.25], ["Cs", "4f", "1/3", "2/3", 0.0711], ["Y", "4f", "1/3", "2/3", 0.6549], ["I", "6h", 0.5006, 0.0012, 0.25], ["I", "12k", 0.1614, 0.3228, 0.5831]], "relaxed_in": "r²SCAN+rVV10", "starting_structure": "a measured one from the Crystallography Open Database"}, "ground_state": {"method": "r²SCAN+rVV10", "program": "dft", "energy_above_hull_meV_per_atom": 1, "magnetic_order": "none"}, "notes_on_the_results": {"notes": ["Of the 4.19 that the ions add to the mean permittivity, 1.90 comes from the vibration at 38 cm⁻¹ (kinetic energy 68% Cs and 29% I), 0.80 from that at 39 cm⁻¹ (85% Cs and 14% I) and 0.40 from that at 187 cm⁻¹ (71% Y and 29% I).", "The lowest optical vibration's kinetic energy is 100% I, and the highest one's 73% Y and 27% I.", "The lowest frequency is too near zero to tell whether the crystal would distort, since for such a vibration a real one under 20 cm⁻¹ can't be told from an imaginary one.", "By site, the lowest vibration's kinetic energy is 80% I2 and 20% I1.", "The structure's symmetry forbids piezoelectricity.", "The remaining notes are on the crystal's structure and ground state.", "The ground state's band edges weren't searched for again with spin–orbit coupling, so its gap with that may be too wide."]}, "run_times": {"this_property": ["r²SCAN+rVV10 finite-difference Γ-point phonons with their ground state (28 atoms, 32 k-points): 7.5 min on 16 vCPUs (Intel Xeon).", "r²SCAN DFPT permittivity and Born charges with their ground state (28 atoms, 32 k-points, further k-points of its own for the field's response): 87 s on 16 vCPUs (AMD EPYC).", "Together these used 2.4 vCPU-hours."]}}